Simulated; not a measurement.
{"formula": "Cr3Ir", "space_group": "Pm-3n", "property": "sound speeds, the Debye temperature, and rough estimates of the thermal conductivity", "method": {"name": "Christoffel's equation for sound, starting from the crystal as relaxed in PBE", "program": "dft", "run_in": "PBE", "by_quantity": ["Debye temperature, longitudinal speed of sound, transverse speed of sound: PBE, from the elastic constants"], "in_general": "The elastic constants, from strained cells in the ground state's own method, give the speeds and the Debye temperature. Cahill's model gives the conductivity of a glass, and Slack's formula a rough one for the crystal, with no scattering calculated and the anharmonicity guessed from Poisson's ratio. In our test on 51 measured crystals, with r²SCAN's elastic constants, Slack's was typically off by a factor of 2.6, either way. The ground state's own program gives the stresses. Our own scripts fit the elastic constants to them, and apply the published formulas."}, "structure": {"cell": {"a": 4.67}, "sites": [["Cr", "6c", 0.25, 0, 0.5], ["Ir", "2a", 0, 0, 0]], "relaxed_in": "PBE", "starting_structure": "a measured one from the Crystallography Open Database"}, "values": {"longitudinal_sound_speed_of_a_polycrystal_in_km/s": 5.63, "shear_sound_speed_of_a_polycrystal_in_km/s": 3.06, "Debye_mean_of_the_sound_speeds_in_km/s": 3.39, "highest_sound_speed_in_any_direction_in_km/s": 5.96, "lowest_sound_speed_in_any_direction_in_km/s": 2.79, "acoustic_impedance_of_a_polycrystal_in_MRayl": 63.9, "Debye_temperature_from_the_elastic_constants_in_K": 433, "least_lattice_thermal_conductivity_at_300_K_by_Cahill's_model_in_W/(m_K)": 1.04, "lattice_thermal_conductivity_at_300_K_by_Slack's_formula_in_W/(m_K)": null}, "notes_on_the_results": {"notes": ["Sound, from the elastic constants by the DFT code's PBE: in a polycrystal 5.63 km/s lengthwise and 3.06 in shear, from a bulk modulus of 218 GPa, a shear modulus of 106 GPa and a density of 11.36 g/cm³. Its acoustic impedance is 63.9 MRayl.", "The three waves' speeds in km/s are 5.96, 2.79 and 2.79 along a. Over all directions they range from 2.79 to 5.96.", "Debye temperature: 433 K, from a mean speed of 3.39 km/s, which is over the single crystal's directions and weights the slowest waves most.", "Cahill's model gives 1.04 W/(m K) at 300 K for the conductivity that its lattice would have as a glass, which is roughly the least that it could have.", "In PBE it is a metal, whose electrons carry and scatter heat, so Slack's estimate is left out."]}, "run_times": {"this_calculation": ["PBE relaxation in a fixed cell for the elastic constants, 5 runs (8 atoms, 15×15×15 k-mesh, spin-polarised): from 1.9 min (1 step) to 13 min (4 steps) on 16 vCPUs, summing to 44 min."]}}